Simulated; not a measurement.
{"step": "Al(N(CH3)2)Br2* → Al(N(CH3)2)Br* + Br*", "face": "D0₂₃-ZrAl₃(110)", "about": "Part of a network of reactions for the thermal atomic layer deposition of ZrAl3 on itself. The slab was cut from the crystal at rev-vdW-DF2's lattice (a = 4.007, c = 17.296 Å), and is 8.6 Å thick, with its lowest 57% of atoms held and Al outermost. In rev-vdW-DF2 it had the lowest surface energy of 26 endings of 5 low-index faces that aren't polar, each in its smallest cell, at chemical potentials midway between those of the film's equilibria with its two neighbouring solids. In rev-vdW-DF2's tests of this slab with Cl, CO and an adatom, a finer k-mesh than the energies' moved an energy of adsorption by up to 0.03 eV (1.9%), a wider cell (where the site was the same) by 0.01 eV (0.7%), and more held layers by 0.05 eV (3.6%), where the percentages are of those energies' mean size. The film is taken to be this form of the crystal, though it may grow in another, or be amorphous.", "method": "Plane-wave PAW DFT in our DFT code. rev-vdW-DF2 made the structures and vibrations, from starts that learned potentials proposed, and r²SCAN+rVV10, optB88-vdW and RPBE are single points on those structures. optB88-vdW is close kin to rev-vdW-DF2, so their agreement shows little, and RPBE has no dispersion, so it binds large fragments too weakly. A star marks what is adsorbed. Each fragment is alone in its cell on a clean face, where a film that grows is crowded and rough. Energies are electronic, with no zero-point energy unless they say so. The slab is Al66Zr18, with its lowest 48 atoms held, in a cell of 1.47 nm² by 25 Å, with a dipole correction. Its k-mesh is 2×2 shifted for structures and 3×3 shifted for energies, which are extrapolated from a Gaussian smearing of 0.2 eV. Each energy had a search for lower electronic states. rev-vdW-DF2's also tested for a magnet, and the other methods have spin only where it found one. Wavenumbers are with the slab held still, so by the reduced mass the stretch of a bond to one of its atoms is too low, by up to about half where that atom is much the lighter. Reactants and products are each at their lowest found, and apart, from runs that aren't among those timed here. Free molecules and solids were relaxed in rev-vdW-DF2 too, in cells and meshes of their own, and each method has one cutoff for them and the slab. Atoms count as bonded within 1.22 times the sum of their covalent radii plus 0.1 Å, and hollows of different stacking aren't told apart.", "search": "The learned potential PET-MAD began 18 scans and 40 guesses with the bonds half made, and refined the lowest, which it also tried at 24 other places. Another learned potential climbed from 32 copies of the lowest tops. DFT tried 4 of the lowest paths, and a lower one may exist. Moves between sites and conformers are taken to be faster than the step. One calculator jumped between all these structures, which is the likely cause of any warning on its trajectory's energy.", "known_errors": ["Against 15 barriers of small molecules on Ru, Rh, Ir and NiAl, derived from measurements (three are those of functionals that match molecular beams, one of them RPBE), the mean absolute error was 0.41 eV (46% of the mean size) in rev-vdW-DF2, 0.50 (55%) in r²SCAN+rVV10, 0.35 (39%) in optB88-vdW and 0.16 (18%) in RPBE. On average rev-vdW-DF2 put the 7 from the gas 0.56 eV (77%) too low, the 5 splittings on the surface 0.29 eV (31%) too low and the 3 recombinations 0.28 eV (22%) too high. In rev-vdW-DF2, 29 differences between them of over 0.2 eV (0.87 on average) were 58% off, and 86% had the right sign. So rev-vdW-DF2 missed our pass mark (0.2 eV and 25%, with differences under 50% off and 85% right in sign). RPBE met it. Trends between faces are barely tested. No measured case had a halogen, a precursor or a large ligand, or was on Mo or a silicide.", "In all 26 whole reactions that were checked against tabulated enthalpies (of metal halides, carbonyls and RuO₄), all four methods put the way from the gaseous precursor to the film too far uphill, by a mean 1.6 to 1.9 eV a molecule (47% to 57% of the mean size). Their spread doesn't show this error, and how it's shared among the steps is unknown.", "A random 162 steps were searched again on PET-MAD alone, about three times as hard and from another seed. In rev-vdW-DF2 its top was over 0.1 eV lower (about 14% of a typical barrier) in 24, and that much higher in 11. Only 10 of the lower ones were converged saddles that lead to the products, and those were at most 0.5 eV lower.", "As a test of the program alone, VASP made r²SCAN+rVV10 single points on the same structures for 1099 steps of smaller fragments without spin. Its barriers differed from our DFT code's by a mean 0.004 eV (0.6% of their mean size), and by at most 0.03."], "outcome": "The top is a saddle that was converged on DFT's forces, with a negative curvature along its mode. DFT relaxations from its two sides gave the structures before and after it. Those could stop at 0.05 eV/Å, so either may be a shelf and no true minimum.", "top_above_the_reactants_eV": {"rev-vdW-DF2": 0.07, "r²SCAN+rVV10": 0.09, "optB88-vdW": 0.08, "RPBE": 0.05, "range": "0.04 eV, of values near zero (0.02 eV without RPBE)"}, "top_above_the_free_molecule_eV": {"rev-vdW-DF2": -2.7, "r²SCAN+rVV10": -2.81, "optB88-vdW": -2.69, "RPBE": -1.47, "range": "1.34 eV, 55% of their mean size (0.12 eV without RPBE)", "signs": "agree"}, "reaction_energy_eV": {"rev-vdW-DF2": -0.09, "r²SCAN+rVV10": -0.07, "optB88-vdW": -0.06, "RPBE": -0.22, "range": "0.16 eV, 145% of their mean size (0.03 eV without RPBE)", "signs": "agree"}, "rates": {"about": "By transition-state theory, at kT/h over the highest in free energy of the top and the two sides, with no tunnelling, diffusion or count of equivalent paths. Where two fragments meet, a constant is per site, and is to be multiplied by both coverages. The adsorbate's atoms vibrate harmonically on a rigid slab, with imaginary modes and those under 50 cm⁻¹ raised to that, which understates the entropy of what is loosely bound.", "°C": [200, 300, 400], "forward": {"rev-vdW-DF2_zero_point_change_to_the_top_eV": -0.01, "rev-vdW-DF2_prefactor_over_the_top_at_300_°C_per_s": "3.0e+12", "log10_rate_constant_per_s": {"rev-vdW-DF2": [11.8, 12.0, 12.1], "r²SCAN+rVV10": [11.6, 11.7, 11.9], "optB88-vdW": [11.7, 11.9, 12.0], "RPBE": [12.1, 12.2, 12.2], "range": [0.5, 0.5, 0.3], "range_without_RPBE": [0.2, 0.3, 0.2]}}, "backward": {"rev-vdW-DF2_zero_point_change_to_the_top_eV": 0.0, "rev-vdW-DF2_prefactor_over_the_top_at_300_°C_per_s": "1.3e+12", "log10_rate_constant_per_s": {"rev-vdW-DF2": [10.4, 10.7, 10.9], "r²SCAN+rVV10": [10.4, 10.7, 10.9], "optB88-vdW": [10.6, 10.9, 11.1], "RPBE": [9.2, 9.7, 10.1], "range": [1.4, 1.2, 1.0], "range_without_RPBE": [0.2, 0.2, 0.2]}}, "from_the_gas": {"about": "Of an ideal gas that is trapped at every collision, and then either leaves or takes this step, on 15 sites a nm².", "collisions_per_site_and_s_at_10_Pa": [5300.0, 4800.0, 4500.0], "log10_chance_per_collision": {"rev-vdW-DF2": [0.0, 0.0, 0.0], "r²SCAN+rVV10": [0.0, 0.0, 0.0], "optB88-vdW": [0.0, 0.0, 0.0], "RPBE": [0.0, 0.0, 0.0], "range": [0.0, 0.0, 0.0], "range_without_RPBE": [0.0, 0.0, 0.0]}}}, "in_rev-vdW-DF2": {"apart": {"Al(N(CH3)2)Br2*": "Al to 4 Al and 1 Zr; Br to 1 Al; N to 1 Al", "Al(N(CH3)2)Br*": "Al to 4 Al and 1 Zr; N to 1 Al", "Br*": "Br to 2 Al"}, "along_the_path": {"before": {"eV_against_the_top_on_the_structures_mesh": -0.06, "parting_Al1–Br2_Å": 2.59, "bonded": "Al to 4 Al and 1 Zr; Br to 1 Al; N to 1 Al"}, "top": {"eV_against_the_top_on_the_structures_mesh": 0.0, "parting_Al1–Br2_Å": 3.05, "bonded": "Al to 4 Al and 1 Zr; Br to 1 Al; N to 1 Al"}, "after": {"eV_against_the_top_on_the_structures_mesh": -0.14, "parting_Al1–Br2_Å": 3.86, "bonded": "Al to 4 Al and 1 Zr; Br to 2 Al; N to 1 Al"}}, "at_the_top": {"bonds_to_the_slab_Å": {"Al1–Zr(s)": [2.79], "Al1–Al(s)": [2.8, 2.9, 3.06, 3.14], "Br2–Al(s)": [2.45], "N8–Al(s)": [2.03]}, "own_bonds_Å": {"Al1–Br3": 2.34, "Al1–N8": 1.97, "C4–N8": 1.48, "N8–C9": 1.48}, "bader_charge_e": -1.28, "bader_charges_e": {"Al1": 1.15, "Br2": -0.77, "Br3": -0.78, "C4": 0.29, "N8": -1.52, "C9": 0.28}, "work_function_eV": {"clean": 4.21, "with_it": 4.31}, "d_band_centre_of_the_bonded_atoms_when_clean_eV": 1.24, "largest_move_of_a_slab_atom_Å": 0.21, "wavenumbers_cm-1": "42i 33 40 53 77 106 129 143 162 193 197 241 267 293 347 372 453 505 879 1015 1074 1085 1136 1203 1385 1412 1414 1433 1435 1449 2897 2901 2960 2963 2980 3010", "structure_Å": "Al1 0.00 0.00 1.29; Br2 0.16 -2.85 2.37; Br3 1.44 0.72 2.99; C4 -2.60 -0.72 2.57; H5 -2.52 -1.68 2.05; H6 -3.67 -0.44 2.66; H7 -2.19 -0.85 3.59; N8 -1.86 0.33 1.84; C9 -2.02 1.61 2.58; H10 -1.46 2.42 2.09; H11 -1.65 1.51 3.61; H12 -3.09 1.90 2.61; Zr(s) 0.32 -0.03 -1.48; Al(s) 2.83 -0.48 0.00; Al(s) 0.87 -2.48 0.06; Al(s) -2.37 0.49 -0.12; Al(s) -0.23 2.57 -0.36"}}, "notes": ["No barrier was sought between the gas and its adsorbed state."], "run_times": ["a search for a fragment's poses with the learned potential PET-MAD (96 atoms): 582 s on 16 vCPUs (Intel Xeon).", "a search for a step's saddles with the learned potential PET-MAD (96 atoms): 490 s on 16 vCPUs (AMD EPYC).", "rev-vdW-DF2 search for a saddle and its ends in our DFT code, with the learned potential PET-MAD choosing the steps, 2 runs (96 atoms): 727 to 1,053 s each on 16 vCPUs (Intel Xeon).", "rev-vdW-DF2 relaxation of a slab in our DFT code (84 atoms): 34 s on 16 vCPUs (Intel Xeon).", "rev-vdW-DF2 single point on a slab in our DFT code, with a search for lower electronic states, 3 runs (84 to 96 atoms): 63 to 553 s each on 16 vCPUs (AMD EPYC, Intel Xeon).", "r²SCAN+rVV10 single point on a slab in our DFT code, with a search for lower electronic states, 2 runs (84 to 96 atoms): 99 to 324 s each on 16 vCPUs (AMD EPYC, Intel Xeon).", "optB88-vdW single point on a slab in our DFT code, with a search for lower electronic states, 2 runs (84 to 96 atoms): 56 to 81 s each on 16 vCPUs (AMD EPYC, Intel Xeon).", "RPBE single point on a slab in our DFT code, with a search for lower electronic states, 2 runs (84 to 96 atoms): 24 to 31 s each on 16 vCPUs (AMD EPYC).", "searches for saddles and their ends with a learned potential, and not DFT (96 atoms): 20 s on one shared H100.", "rev-vdW-DF2 force constants of an adsorbate by finite differences in our DFT code, 2 runs (96 atoms): 673 to 931 s each on 16 vCPUs (Intel Xeon)."]}